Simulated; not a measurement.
{"formula": "Ag3AuF6", "space_group": "P2_1/c", "property": "Bader charges", "method": {"name": "r²SCAN, with Bader's analysis of the density", "program": "our DFT code", "known_error": "In our tests on over 100 crystals, our DFT code's and VASP's mean charges of an element differed by 0.01 e in the median, and by about 0.3 e at most, in perchlorates, where our DFT code's match a calculation with all the electrons."}, "notes": ["Sites are numbered by element in the order of the structure's list, and are given only where an element's atoms differ by 0.05 e or more.", "A Bader charge is not an oxidation state: in a salt it's usually smaller, and in an alloy it also counts how the atoms share the space.", "Our own script averages the atoms' charges, and gives any maximum of the density on a bond between two like atoms of a non-metal or metalloid to those atoms.", "The values leave out spin–orbit coupling.", "The remaining notes are on the crystal's structure and ground state.", "r²SCAN puts Cu's and Ag's filled d levels too high, so such a compound's gap is typically 1 to 2 eV too narrow, and can close."], "values": {"mean_charges_e": {"Ag": 0.8, "Au": 1.48, "F": -0.65}, "charges_of_unlike_sites_e": {"F1": -0.72, "F2": -0.61, "F3": -0.61}, "mean_basin_volumes_Å3": {"Ag": 18.4, "Au": 16.1, "F": 13.0}}, "structure": {"cell": {"a": 6.427, "b": 6.038, "c": 8.489, "beta": 114.68}, "sites": [["Ag", "2a", 0, 0, 0], ["Ag", "4e", 0.1921, 0.0727, 0.7272], ["Au", "2d", 0.5, 0, 0.5], ["F", "4e", 0.0834, 0.1893, 0.4147], ["F", "4e", 0.3019, 0.7381, 0.4359], ["F", "4e", 0.4097, 0.0756, 0.2557]], "relaxed_in": "r²SCAN", "starting_structure": "a calculated one from the Alexandria database"}, "ground_state": {"method": "r²SCAN", "program": "our DFT code", "energy_above_hull_meV_per_atom": 49, "magnetic_order": "none"}, "run_times": {"this_property": ["Our DFT code, r²SCAN single point with Bader charges (20 atoms, 120 k-points): 14 s on 16 vCPUs (AMD EPYC)."]}}